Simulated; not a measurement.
{"formula": "BaFeSn3", "space_group": "I4mm", "property": "relaxed structure and formation energy", "method": {"name": "r²SCAN", "program": "dft", "known_error": "On magnetic metals in our tests, it missed measured formation enthalpies by 0.08 eV per atom and volumes by 2% on average. Its competing phases and elements may have used any of our builds. Put on one zero, their energies agreed within 0.13 meV per atom in nine of ten, but about one magnetic run in fifty ended in another state."}, "notes": ["A learned potential took the relaxation's first steps, and DFT finished it. No distortion of lower symmetry was looked for, except any that an order of spins or orbitals brings, so the crystal may be unstable against one.", "The values with spin–orbit coupling rest on a further run, with no atom moved and the spins started along c. All the others leave it out.", "The hull is built from a list of measured and predicted phases of these elements, in the same method. Most of those were relaxed by a learned potential and then loosely by DFT, which in a few left the potential's cell as it was.", "In our tests the cohesive energies of 22 transition metals missed by 0.4 eV per atom on average, and a compound carries its elements' errors in proportion.", "The states at the Fermi level are averaged over about 0.1 eV.", "A label such as Sn1 counts that element's sites, in the structure's order.", "The formation energy is relative to bcc Ba, ferromagnetic bcc Fe and grey Sn.", "Our list of phases has no other structure of this formula, so none was compared.", "r²SCAN puts the magnetic metals Cr, Fe and Co too low in energy beside many of their compounds, so one that has been made can seem unstable, most of all where that element is among its competing phases. In our tests, the formation energies of CoSb, Co₂P, Zr₂Co, HfCo₂, FeGe, FeSi and Cr₃Si lay about 0.1 to 0.2 eV per atom above measured ones, but those of Pt's alloys with Cr or Fe (CrPt₃, FePt, FePt₃ and Fe₃Pt) lay about as far below. r²SCAN puts grey tin, the reference for Sn, about 0.1 eV per atom too far below white tin, the metal (against the real difference in Mehl et al., arXiv:2010.07168). So a metal's formation energy can be about 0.1 eV too high for each Sn atom, as our fit to measured intermetallics also finds, with a wide scatter. That changes its energy above the hull only where elemental Sn is a competing phase.", "r²SCAN can give a metal moments that are too large, or that the real one lacks, and can choose the wrong order."], "values": {"formation_energy_eV_per_atom": -0.257, "energy_above_hull_meV_per_atom": 161, "cohesive_energy_eV_per_atom": 3.55, "band_gap_eV": 0.0, "states_at_fermi_level_per_eV_per_atom": 0.32, "unenhanced_sommerfeld_coefficient_mJ_per_K2_per_mol_of_atoms": 0.76, "density_g_per_cm3": 6.75, "volume_Å3_per_atom": 27.05, "magnetic_order": "antiferromagnetic", "kind_of_order_is_decided_in_this_method": true, "net_moment_μB_per_formula_unit": 0.0, "formation_energy_with_spin_orbit_eV_per_atom": -0.257, "band_gap_with_spin_orbit_eV": 0.0, "states_at_fermi_level_with_spin_orbit_per_eV_per_atom": 0.33, "dimensions_of_bonding": 3, "is_polar": true, "nearest_neighbours_Å": {"Fe–Sn": 2.62, "Ba–Sn": 3.59}, "neighbours": {"Ba": "12 Sn (4 at 3.59, 4 at 3.70 and 4 at 3.74 Å) and 5 Fe (1 at 3.82 and 4 at 3.90 Å)", "Fe": "5 Sn (1 at 2.62 and 4 at 2.68 Å) and 5 Ba (1 at 3.82 and 4 at 3.90 Å)", "Sn1": "1 Fe at 2.62 Å, 4 Sn at 3.11 Å and 4 Ba at 3.59 Å", "Sn2": "2 Fe at 2.68 Å (133° apart), 6 Sn (2 at 3.11 and 4 at 3.49 Å) and 4 Ba (2 at 3.70 and 2 at 3.74 Å)"}, "lowest_mixture_of_other_formulas": [{"formula": "BaSn2", "space_group": "P-3m1", "share_of_atoms": 0.6, "formation_energy_eV_per_atom": -0.696, "structure_is_from": "the Materials Project"}, {"formula": "Fe", "share_of_atoms": 0.2}, {"formula": "Sn", "share_of_atoms": 0.2}], "energy_above_that_mixture_meV_per_atom": 161}, "structure": {"cell": {"a": 4.929, "c": 11.134}, "sites": [["Ba", "2a", 0, 0, 0], ["Fe", "2a", 0, 0, 0.3427], ["Sn", "2a", 0, 0, 0.5778], ["Sn", "4b", 0, 0.5, 0.2476]], "relaxed_in": "r²SCAN", "before_relaxation": {"source": "a calculated one from the Alexandria database", "space_group": "I4mm", "cell": {"a": 4.918, "c": 11.076}, "sites": [["Ba", "2a", 0, 0, 0], ["Fe", "2a", 0, 0, 0.3317], ["Sn", "2a", 0, 0, 0.5619], ["Sn", "4b", 0, 0.5, 0.2507]]}}, "notes_on_the_results": {"notes": ["The relaxed crystal is itself among the listed phases, one built by analogy with a form of BaNiSn₃."]}, "run_times": {"relaxation_and_ground_state": ["The learned potential PET-OMat, first guess at the structure, which DFT may not use (5 atoms): 12 s on 4 vCPUs (AMD EPYC).", "r²SCAN single point, 8 runs: from 4 s (5 atoms, 245 k-points, light settings) to 62 s (10 atoms, 294 k-points, spin-polarised) on 4 vCPUs, summing to 2.2 min.", "r²SCAN single point (10 atoms, 128 k-points, spin-polarised, light settings): 7 s on 16 vCPUs (AMD EPYC).", "r²SCAN relaxation (5 atoms, 288 k-points, spin-polarised, 8 steps): 27 s on 4 vCPUs (AMD EPYC).", "r²SCAN relaxation, 2 runs (spin-polarised): 17 s (10 atoms, 144 k-points, 5 steps) and 18 s (5 atoms, 600 k-points, 4 steps) on 16 vCPUs (Intel Xeon).", "r²SCAN single point with band energies (10 atoms, 294 k-points, bands at 104 k-points, spin-polarised): 18 s on 16 vCPUs (AMD EPYC).", "r²SCAN single point with density of states (10 atoms, 72 k-points, 576-point k-mesh for the density of states, spin-polarised): 10 s on 16 vCPUs (AMD EPYC).", "r²SCAN+SOC single point with density of states (10 atoms, 72 k-points, 576-point k-mesh for the density of states): 22 s on 16 vCPUs (AMD EPYC).", "Together these used 36 vCPU-minutes."]}}